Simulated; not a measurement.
{"formula": "BiO(NO3)", "space_group": "Pcca", "property": "point defect", "of": {"defect": "Cl on O's site", "site": ["O", "4c", 0, 0.5067, 0.25]}, "method": {"name": "HSE06 supercell at one k-point, with the atoms held where r²SCAN+rVV10 left them after a search in PBEsol, and corrected for its size", "program": "VASP 6.6.1, with our DFT code for the band gap and the permittivities, and pydefect 0.10.1 for the correction"}, "notes": ["Only the nearest neighbours are listed, so longer bonds may be left out.", "In such a compound of Bi, HSE06's gap may be too wide as well as too narrow, and the levels' depths err with it.", "The remaining notes are on the crystal's structure and ground state.", "Without spin–orbit coupling, a wide gap in r²SCAN+rVV10 of an oxide of Bi is typically within about 10% of the measured edge of absorption.", "With spin–orbit coupling a gap in r²SCAN+rVV10 is usually too narrow, so it needn't be nearer the real one than the gap without."], "caution": "Some of these results are doubtful; see the notes after them.", "structure": {"cell": {"a": 5.63, "b": 9.223, "c": 5.646}, "sites": [["Bi", "4c", 0, 0.1321, 0.25], ["N", "4c", 0, 0.6366, 0.25], ["O", "4c", 0, 0.5067, 0.25], ["O", "4d", 0.25, 0, 0.0141], ["O", "8f", 0.1351, 0.2896, 0.8878]], "relaxed_in": "r²SCAN+rVV10", "starting_structure": "a guess, made by putting other elements into another crystal's structure, and relaxing or resizing it with learned potentials"}, "values": {"host_band_gap_eV": 4.09, "stable_charges": [1, -1], "further_charges_may_be_stable": true, "transition_levels": [{"charges": "+1/-1", "above_valence_band_eV": 2.29, "below_conduction_band_eV": 1.81}]}, "ground_state": {"method": "r²SCAN+rVV10", "program": "our DFT code", "energy_above_hull_meV_per_atom": 0, "magnetic_order": "none"}, "notes_on_the_results": {"notes": ["Charges from +1 to −1 were calculated, in a supercell of 96 atoms whose images lie 11.3 Å apart. There, at one mean-value k-point, away from Γ, VASP relaxed twelve defect structures with PBEsol, and then, with r²SCAN+rVV10, the best at each charge that the defect held. A relaxation stops, often at its first step in the second functional, once it is predicted to gain under 4 meV more in the first or 8 meV in the second, and that gain is counted. One that runs out of steps may have up to 50 meV left. The size correction (after Kumagai and Oba) uses a static permittivity of 11 to 44 by axis. Of three sites it is on the one that is lowest at a charge of +1, by 0.01 and 0.15 eV in PBEsol. Its other charges were started only there, and on another site its levels may differ.", "VASP then ran HSE06 on three of the defect's structures and on the perfect cell, with the atoms held. Those are the states that were stable in r²SCAN or might become so, and the hybrid hasn't tested any other charge. The valence-band top is the perfect cell's highest level, moved by r²SCAN's step from its k-point to the true top, and the gap of 4.1 eV is HSE06's by our DFT code. These values leave out spin–orbit coupling, which narrows the ground state's gap by 0.60 eV.", "As the Fermi level rises through the gap, the defect's charge goes from +1 to −1. (+1/−1) lies 2.29 eV above the valence-band top and 1.81 eV below the conduction-band bottom. It takes more than one electron at once, but there the charge 0 lies 0.01 eV higher, so near that a negative U isn't shown.", "Counting from the valence-band top, the study from r²SCAN+rVV10's energies, in the same gap, has (+1/−1) at 2.16 eV.", "At a charge of +1, it has 1 N at 1.67 Å, where O had 1 N at 1.20 Å, and lies 0.4 Å off the site. At a charge of −1, it has 1 Bi at 2.56 Å, 4 N at 2.58 to 3.11 Å and 10 O at 2.88 to 3.01 Å, where O had 4 N at 1.20 to 3.12 Å and 10 O at 2.17 to 2.97 Å, and lies 0.8 Å off the site, and one N atom has moved 0.7 Å away from the defect's site.", "At a charge of −1, HSE06 leaves a force of 1.2 eV/Å, net of any in the perfect cell, on an atom, so that state might gain up to some tenths of an eV by relaxing."], "on_the_method": {"known_error": "Twenty donors' levels were 0.13 eV from measured ones on average, but the eight deeper than 0.1 eV were 0.3 off and the worst 1.2."}}, "run_times": {"this_property": ["Our DFT code, r²SCAN single point (24 atoms, 36 k-points): 14 s on 4 vCPUs (AMD EPYC).", "Our DFT code, r²SCAN single point (24 atoms, 150 k-points): 9 s on 16 vCPUs (AMD EPYC).", "Our DFT code, r²SCAN single point with band energies, 3 runs (24 atoms, 36 k-points): from 8 s (bands at 50 k-points) to 10 s (bands at 44 k-points) on 16 vCPUs (AMD EPYC), summing to 28 s.", "Our DFT code, HSE06 single point with band energies, 2 runs (24 atoms, 18 k-points): 50 s (bands at 1 k-point) and 61 s (bands at 3 k-points) on 16 vCPUs (Intel Xeon).", "Our DFT code, r²SCAN single point with band energies (24 atoms, 64 k-points, bands at 4 k-points): 25 s on 4 vCPUs (Intel Xeon).", "Our DFT code, r²SCAN DFPT Γ-point phonons, permittivity and Born charges with their ground state (24 atoms, 36 k-points, further k-points of its own for the field's response): 1.8 min on 16 vCPUs (Intel Xeon).", "Our DFT code, r²SCAN DFPT Γ-point phonons with their ground state (24 atoms, 120 k-points): 2.4 min on 16 vCPUs (Intel Xeon).", "pydefect, finite-size charge corrections, 14 runs: 2 to 3 s each on 4 vCPUs, summing to 31 s.", "Its runs, timed or not, include those on the perfect crystal, and the semilocal search for the defect's structures."]}}